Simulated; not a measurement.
{"formula": "RbHgFe2Cl8", "space_group": "C2/m", "property": "electric field gradients and quadrupole couplings", "method": {"name": "r²SCAN+U+rVV10 (U = 2.5 eV on Fe)", "program": "dft", "known_error": "These runs use the DFT code's usual PAW data, as the ground state did."}, "notes": ["The gradients are for atoms at rest. Vzz is the tensor's principal value of largest size. A coupling is the size of eQVzz/h, for the isotope's tabulated quadrupole moment Q (Stone, IAEA, INDC(NDS)-0833, 2021). A site's number counts its element's sites in the structure's order.", "Spin–orbit coupling is left out, which can move the gradients at and beside Hg. In our tests it moved some heavy elements' by next to nothing, and Bi's in Bi₂Se₃ by over half.", "We haven't compared a gradient at Hg with measurement, so the known error doesn't cover it.", "The gradients are those of the magnetic state, whose order, uneven filling of the orbitals or slight distortion can give a site a gradient or an asymmetry that the structure's symmetry forbids. Where it makes a site's atoms differ, the largest is given. An NQR line leaves out the hyperfine field of that order, which would split it.", "The remaining notes are on the crystal's structure and ground state.", "In our tests on five chlorides and bromides, the gap in r²SCAN with a U was up to 1.5 eV too narrow.", "r²SCAN+U+rVV10 can choose the wrong magnetic order, or give one to a crystal that really has none."], "caution": "Some of these results are doubtful; see the notes after them.", "structure": {"cell": {"a": 12.677, "b": 6.967, "c": 8.008, "beta": 108.81}, "sites": [["Rb", "2a", 0, 0, 0], ["Hg", "2d", 0, 0.5, 0.5], ["Fe", "4i", 0.2128, 0, 0.6881], ["Cl", "4i", 0.1623, 0, 0.3994], ["Cl", "4i", 0.3964, 0, 0.7953], ["Cl", "8j", 0.1388, 0.2532, 0.7766]], "relaxed_in": "r²SCAN+U+rVV10 (U = 2.5 eV on Fe)", "starting_structure": "a calculated one from the Alexandria database"}, "values": {"sites": {"Rb": {"Vzz_1e21_V_per_m2": -3.12, "asymmetry": 0.06, "isotope": "87Rb", "quadrupole_coupling_size_MHz": 10.1, "highest_NQR_line_MHz": 5.04}, "Hg": {"Vzz_1e21_V_per_m2": -8.36, "asymmetry": 0.62, "Vzz_axis": "at 38° to its shortest bond (to Cl)", "isotope": "201Hg", "quadrupole_coupling_size_MHz": 78.3, "highest_NQR_line_MHz": 41.6}, "Fe": {"Vzz_1e21_V_per_m2": 2.17, "asymmetry": 0.78}, "Cl1": {"Vzz_1e21_V_per_m2": 9.12, "asymmetry": 0.03, "isotope": "35Cl", "quadrupole_coupling_size_MHz": 18.0, "highest_NQR_line_MHz": 9.01}, "Cl2": {"Vzz_1e21_V_per_m2": 8.32, "asymmetry": 0.58, "isotope": "35Cl", "quadrupole_coupling_size_MHz": 16.4, "highest_NQR_line_MHz": 8.67}, "Cl3": {"Vzz_1e21_V_per_m2": 8.91, "asymmetry": 0.82, "isotope": "35Cl", "quadrupole_coupling_size_MHz": 17.6, "highest_NQR_line_MHz": 9.73}}}, "ground_state": {"method": "r²SCAN+U+rVV10", "program": "dft", "energy_above_hull_meV_per_atom": 114, "magnetic_order": "ferromagnetic", "kind_of_order_is_decided_in_this_method": false}, "notes_on_the_results": {"notes": ["Where the asymmetry is near 1, Vzz's sign and axis say little.", "The remaining notes are on the crystal's structure and ground state.", "The crystal's relaxation moved far from the starting structure.", "The magnetic order is undecided, since the lowest states are too close to rank with confidence.", "The gap depends on the order: in r²SCAN+U+rVV10 and on the same k-points, another state, with opposed spins and no net moment, has a gap that is 0.18 eV wider.", "The electrons with a U may settle in several states, and this is the lowest that a search found in this cell."]}, "run_times": {"this_property": ["r²SCAN+U+rVV10 single point with electric field gradients (12 atoms, 144 k-points, spin-polarised): 88 s on 4 vCPUs (Intel Xeon)."]}}